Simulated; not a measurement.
{"formula": "SrCaSb", "space_group": "I4/mmm", "property": "band gap's change with temperature", "method": {"name": "the non-adiabatic theory of Allen, Heine and Cardona, with r²SCAN's electrons and harmonic phonons from displaced atoms in a supercell, and a learned potential's thermal expansion", "program": "VASP 6.6.1, with our DFT code for the Born charges, the electronic permittivity and the expansion's effect on the gap; UPET 0.3.1 for the learned potentials; phonopy 4.13.0 to test the phonons; and our own scripts for the force constants, the longest polar waves, Fröhlich's estimate and the expansion", "known_error": "In our tests on tetrahedral group IV, III–V and II–VI semiconductors, 12 slopes near 300 K were typically 12% off measurement, mostly too gentle, and 15 zero-point shifts 40% off (most against the values in Miglio et al., arXiv:2011.12765), mostly too large in size, but other crystals may err far more: in LiH the method missed nearly all of the gap's measured fall from 0 to 300 K."}, "notes": ["Each shift, and each change of the cell, is from the static crystal, whose atoms are at rest. A band edge's shift is positive upward in energy. The edges' wave vectors are the ground state's, and a real or warm crystal may order its valleys otherwise. Excitons, spin–orbit coupling and the phonons' anharmonicity are left out.", "The thermal expansion is by the quasi-harmonic approximation to first order, in the learned potential PET-OMAD, on a structure that the potential relaxed and DFT didn't. Its strains are put on the cell that is given, and DFT gives their effect on the gap.", "Such potentials' expansions are typically 10 to 20% off measurement, and sometimes far more, and they often err on which axis expands more.", "The phonons were calculated in one supercell, of 96 atoms and with one wave vector for its electrons, and interpolated to a mesh of 16×16×16, with a correction for longer polar waves.", "A broadening of the levels by 20 meV leaves the polar phonons' part of the slope unsure by about 20%, and usually too steep.", "With Sb, spin–orbit coupling can change an edge and its shift.", "The vibrations are calculated without rVV10, in the cell that was relaxed with it.", "Fröhlich's binding, αħω, is what the field of the polar phonons alone would give a carrier at its band edge, and is only for comparison. Its mass is the square of the mean of √m over directions and over the edge's bands, a polar phonon's energy from the edge.", "A band edge's k is in the reciprocal vectors of the cell that is given.", "The gap at 300 K is the ground state's gap without spin–orbit coupling plus the shift, so it has that gap's error."], "caution": "Some of these results are doubtful; see the notes after them.", "structure": {"cell": {"a": 4.866, "c": 17.274}, "sites": [["Sr", "4e", 0, 0, 0.1744], ["Ca", "4c", 0, 0.5, 0], ["Sb", "4e", 0, 0, 0.3692]], "relaxed_in": "r²SCAN+rVV10", "starting_structure": "a calculated one from the Alexandria database"}, "values": {"slope_at_300_K_meV_per_K": -0.1, "zero_point_shift_meV": -37, "shift_at_300_K_meV": -54, "change_from_0_to_300_K_meV": -17, "band_gap_at_300_K_in_r²SCAN+rVV10_eV": 0.26, "by_vibrations_at_a_fixed_lattice": {"slope_at_300_K_meV_per_K": -0.23, "zero_point_shift_meV": -45, "shift_at_300_K_meV": -95}, "by_thermal_expansion": {"slope_at_300_K_meV_per_K": 0.13, "zero_point_shift_meV": 9, "shift_at_300_K_meV": 41}, "valence_edge_at_a_fixed_lattice": {"at": "a point near k = (0.37, 0.38, 1)", "slope_at_300_K_meV_per_K": 0.18, "zero_point_shift_meV": 31, "shift_at_300_K_meV": 70}, "conduction_edge_at_a_fixed_lattice": {"at": "the zone-boundary point k = (0, 0, 1)", "slope_at_300_K_meV_per_K": -0.05, "zero_point_shift_meV": -14, "shift_at_300_K_meV": -25}, "frohlich_coupling": {"hole": 1.1, "electron": 0.48}, "frohlich_binding_meV": {"hole": 20, "electron": 9}, "frohlich_mass_m_e": {"hole": 1.6, "electron": 0.31}, "mean_electronic_permittivity": 11.9, "mean_static_permittivity": 19.2, "mean_polar_phonon_meV": 18, "mean_phonon_meV": 14, "rms_displacement_along_one_axis_pm": {"Ca": {"0 K": 5.5, "300 K": 10.9}, "Sr": {"0 K": 4.7, "300 K": 11.0}, "Sb": {"0 K": 4.0, "300 K": 9.8}}, "volume_change_in_a_learned_potential_percent": {"0 K": 0.35, "300 K": 1.63}, "axes_change_at_300_K_in_a_learned_potential_percent": {"a": 0.64, "c": 0.34}}, "ground_state": {"method": "r²SCAN+rVV10", "program": "our DFT code", "energy_above_hull_meV_per_atom": 0, "band_gap_eV": 0.31, "band_gap_with_spin_orbit_eV": 0.31, "magnetic_order": "none"}, "notes_on_the_results": {"notes": ["A second learned potential, PET-MAD, gives its own expansion, likewise of a structure that it relaxed, which moves the gap by +11 meV at 0 K and +41 meV at 300 K, with a slope of +0.125 meV/K.", "Halving that mesh moves the shifts at 0 and 300 K by 9 and 5 meV, and the slope by 0.02 meV/K.", "Another valley lies close to the conduction edge, and may shift differently.", "The gap is narrower than any on which the supercell's one wave vector has been tested, so that may screen the vibrations wrongly.", "In VASP's runs for the vibrations, the gap between the wave vectors of the ground state's edges is 0.33 eV before any shift.", "The remaining notes are on the crystal's structure and ground state.", "In r²SCAN+rVV10, a gap as narrow as this crystal's is often half the real one, or less."]}, "run_times": {"this_property": ["Our DFT code, r²SCAN single point (6 atoms, 243 k-points): 7 s on 4 vCPUs (AMD EPYC).", "Our DFT code, r²SCAN DFPT permittivity and Born charges with their ground state (6 atoms, 243 k-points, 576-point k-mesh for the density and further k-points of its own for the field's response): 36 s on 16 vCPUs (AMD EPYC).", "The learned potential PET-OMAD, relaxation, and quasi-harmonic phonons in supercells (6-atom unit cell): 94 s on 4 vCPUs (AMD EPYC).", "Our DFT code, r²SCAN+rVV10 single point, 7 runs (6 atoms, 243 k-points): 5 to 9 s each on 4 vCPUs (AMD EPYC), summing to 49 s.", "Our DFT code, r²SCAN+rVV10 single point with band energies, 9 runs (6 atoms): from 6 s to 14 s (both of those: 147 k-points, bands at 29 k-points) on 4 vCPUs, summing to 91 s.", "The learned potential PET-MAD, relaxation, and quasi-harmonic phonons in supercells (6-atom unit cell): 68 s on 4 vCPUs (AMD EPYC)."]}}